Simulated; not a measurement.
{"material": "amorphous SiO₂/largely crystalline HfO₂ with an oxide layer of 50% Ba and 50% Po", "family": "dipole layers between amorphous silica and largely crystalline hafnia", "design": {"dopant": "Ba", "codopant": "Po", "share": 50}, "added_cations_1e14_per_cm2": {"Ba": 3.63, "Po": 3.63}, "method": "Learned potentials made this structure. NEP89 quenched the two films, and PET-MAD relaxed them, and then, with every mass set to 25 u, melted the middle of the stack at 5000 K, held it at 3200 K for 4.5 ps, cooled it to 1400 K in 9 ps and then to 100 K, and relaxed it. r²SCAN at 500 eV (PAW, Γ point, dipole correction) then relaxed it for up to 12 steps, towards 0.12 eV/Å. Atoms tagged 0 stayed where the potentials put them, and those tagged 2 moved as one body. The undoped stacks' and crystalline oxides' values were calculated beforehand in the DFT code, with the same PAW files. A threshold shift is the vacuum step of a blank, which is the same stack with a layer of HfO₂, less this stack's.", "check_against_measurements": "This method missed its check: for six elements, differences between mean shifts were 0.32 V off, where 0.25 was allowed and predicting no change gives 0.44. That supports a large change's direction, and not its size. The other quantities are unchecked. No measured shift was compared for Ba. No measured shift was compared for Po.", "limits": "There is no silicon channel, gate metal or fixed charge, and the layer was put at the interface by hand. The potentials have no explicit long-range electrostatics. PET-MAD's energies favour large dipoles more than r²SCAN's do, so it probably exaggerates differences between layers. The slab's free faces can set its gap. The melt's height is fixed by an assumed volume for each oxide, which the added thickness mostly repeats.", "note": "This is one small glass. Its step scatters from glass to glass by 0.6 to 1.2 V, depending on the layer, so only the mean of many is a prediction. A state's shares are as the DFT code divides it among the atoms, and another division would give other shares.", "zero_of_the_shifts": "The blank only adds HfO₂ to HfO₂, which should shift nothing, yet its vacuum step lies 0.26 ± 0.05 V from that of the stack with no layer, for an unknown cause. So the zero of these shifts is unsure by about that much, and those from the blank were mostly more negative than the measured ones.", "threshold_shift_of_all_cells_V": {"mean": -1.152, "standard_error": 0.073, "cells": 127, "mean_from_the_stack_with_no_layer": -0.888}, "r2SCAN": {"vacuum_step_hafnia_less_silica_eV": 0.199, "slab_gap_eV": 3.039, "highest_filled_state_shares": {"O": 0.95, "Si": 0.0, "Hf": 0.05, "Po": 0.0, "Ba": 0.0}, "lowest_empty_state_shares": {"O": 0.51, "Si": 0.01, "Hf": 0.02, "Po": 0.45, "Ba": 0.01}, "threshold_shift_V": -1.901, "largest_force_left_eV_per_angstrom": 3.967, "dopants": {"Ba": {"effective_coordination_number": 5.97, "oxygen_bond_angstrom": 2.708, "share_of_its_oxygens_on_Si": 0.52, "share_of_its_oxygens_on_Hf": 0.48}, "Po": {"effective_coordination_number": 3.69, "oxygen_bond_angstrom": 2.072, "share_of_its_oxygens_on_Si": 0.5, "share_of_its_oxygens_on_Hf": 0.36}}, "Si_O_Si_bridges": 42, "oxygens_on_one_Si": 14, "O_O_bonds": 0}, "structure_from_the_learned_potentials": {"cell_angstrom": [10.5, 10.5, 30.0], "elements": "O O O O O Si Si Si Si O Si Si O O O O O O O O Si Si O O Si Si O O O O Si O O Si Si O O Si O O Si Si Si Si O Si O O O O O O Si Si O O O Si O O O O O Si O O O O O Si O O Hf O Hf Hf Hf Hf O O O O O O O O O O O Hf O O O O O O O O O O O O O O Hf Hf Hf O O O O O Hf Hf Hf O O O O O Hf Hf Hf Hf Hf Hf O Hf O Hf Hf O O O O O Hf Hf O O Hf O O O O O O Po O O O Ba Ba Po Ba Ba O O Po O Po O O O", "tags": "01101001111001001110010101100011110000111111101110000111000000000011100122111121112121122122212112121221121221212121121212212222112211112122211211111111111111111111", "positions_angstrom": [[1.5, 6.109, 8.819], [8.239, 1.518, 12.297], [8.66, 9.405, 11.697], [9.453, 1.032, 5.492], [10.368, 7.68, 12.571], [4.208, 8.184, 6.498], [9.647, 2.476, 6.287], [6.602, 6.173, 12.149], [10.228, 8.82, 11.454], [4.055, 9.408, 11.009], [8.101, 4.754, 9.719], [3.072, 6.487, 8.686], [7.533, 4.379, 8.189], [7.857, 6.94, 12.784], [8.498, 3.562, 5.874], [2.8, 2.696, 7.812], [2.242, 1.396, 10.144], [8.103, 10.268, 16.843], [2.829, 7.591, 12.536], [9.347, 2.106, 7.851], [7.524, 4.675, 6.602], [9.207, 2.848, 11.911], [7.769, 8.031, 7.931], [2.326, 1.21, 12.847], [6.704, 9.218, 7.961], [0.037, 6.738, 9.132], [6.35, 0.413, 10.947], [3.265, 4.152, 5.727], [8.193, 6.123, 6.218], [9.105, 8.671, 5.691], [1.373, 1.119, 11.506], [0.205, 2.238, 11.568], [8.976, 0.638, 9.987], [2.738, 2.43, 13.979], [9.963, 10.041, 6.004], [0.976, 9.902, 5.484], [5.645, 8.907, 6.776], [2.952, 1.328, 8.676], [1.452, 2.624, 14.989], [2.342, 6.78, 15.41], [3.981, 7.767, 11.415], [7.9, 1.439, 17.203], [7.993, 0.318, 11.235], [4.998, 2.063, 16.186], [9.491, 5.612, 9.643], [2.338, 2.895, 6.255], [9.275, 3.896, 13.06], [3.607, 6.794, 10.175], [5.449, 7.319, 11.911], [3.351, 7.867, 7.851], [0.69, 3.065, 6.123], [9.98, 10.101, 7.626], [4.397, 5.188, 6.366], [5.115, 10.2, 10.066], [5.883, 9.018, 9.317], [6.13, 5.008, 13.13], [5.934, 4.643, 6.162], [2.359, 10.478, 6.1], [3.961, 5.355, 7.934], [3.424, 9.337, 5.678], [2.252, 0.192, 7.732], [2.692, 1.472, 5.505], [4.458, 0.77, 8.94], [8.807, 7.499, 6.824], [10.143, 7.243, 7.688], [4.354, 6.725, 5.751], [0.029, 8.065, 10.059], [8.448, 3.379, 10.525], [3.009, 3.694, 13.054], [9.003, 0.622, 8.408], [7.481, 0.161, 7.978], [9.136, 1.184, 18.543], [3.958, 5.082, 24.087], [5.108, 3.331, 24.511], [7.984, 8.678, 20.42], [5.336, 3.31, 19.078], [0.066, 6.948, 19.292], [3.106, 6.864, 17.343], [10.358, 3.34, 24.515], [1.46, 10.326, 20.875], [9.431, 8.587, 18.895], [4.721, 1.886, 20.261], [2.666, 3.338, 24.462], [9.267, 10.386, 20.733], [5.428, 5.082, 22.698], [1.78, 5.745, 18.459], [9.234, 6.816, 20.76], [5.427, 8.584, 22.695], [10.354, 10.34, 24.51], [7.994, 1.586, 20.332], [7.912, 10.338, 24.461], [7.954, 8.588, 22.504], [5.429, 1.585, 22.693], [4.932, 6.292, 17.219], [2.663, 10.335, 24.458], [6.793, 3.336, 20.826], [5.232, 3.476, 16.917], [2.707, 1.59, 22.503], [1.649, 3.361, 20.908], [2.705, 8.589, 22.498], [7.087, 7.789, 15.598], [5.105, 10.334, 24.508], [5.103, 6.832, 24.51], [6.796, 10.3, 20.841], [2.656, 10.429, 17.549], [1.293, 10.34, 22.985], [2.82, 1.678, 20.304], [7.956, 5.086, 22.506], [10.354, 6.837, 24.511], [3.483, 8.75, 16.705], [7.911, 6.841, 24.461], [9.289, 3.192, 20.309], [6.546, 3.334, 22.986], [0.001, 10.328, 19.182], [1.296, 3.341, 22.987], [4.237, 2.138, 14.688], [1.481, 8.66, 18.736], [7.958, 1.59, 22.504], [6.457, 1.356, 15.987], [7.915, 3.338, 24.462], [2.679, 4.97, 20.237], [3.956, 8.583, 24.084], [9.206, 8.587, 24.089], [8.314, 4.891, 20.325], [6.542, 6.834, 22.986], [9.209, 5.087, 24.09], [2.662, 6.839, 24.454], [3.961, 1.584, 24.086], [1.548, 6.825, 20.817], [5.696, 6.536, 19.138], [6.544, 10.336, 22.985], [0.177, 8.589, 22.699], [3.176, 3.391, 18.981], [6.905, 4.952, 18.78], [4.655, 5.041, 20.107], [3.819, 7.373, 19.328], [9.21, 1.589, 24.09], [2.734, 8.714, 20.372], [0.179, 1.593, 22.699], [2.707, 5.084, 22.501], [1.291, 6.838, 22.982], [6.901, 1.915, 18.486], [2.388, 0.264, 15.367], [0.177, 5.088, 22.697], [6.734, 8.298, 18.608], [6.989, 5.541, 10.633], [6.672, 6.99, 20.852], [2.718, 8.592, 14.506], [9.556, 5.392, 18.675], [0.724, 10.118, 11.543], [9.541, 6.292, 15.072], [5.409, 2.922, 12.29], [7.347, 4.845, 15.773], [8.934, 7.925, 14.209], [0.933, 5.275, 13.423], [0.331, 3.362, 17.877], [1.554, 1.223, 18.749], [3.59, 10.194, 19.402], [6.364, 9.226, 16.789], [8.803, 2.485, 16.36], [0.389, 0.616, 15.145], [0.504, 10.404, 17.008], [4.118, 1.152, 17.175], [0.701, 9.002, 14.574]]}, "structure_after_r2SCAN": {"cell_angstrom": [10.5, 10.5, 30.0], "elements": "O O O O O Si Si Si Si O Si Si O O O O O O O O Si Si O O Si Si O O O O Si O O Si Si O O Si O O Si Si Si Si O Si O O O O O O Si Si O O O Si O O O O O Si O O O O O Si O O Hf O Hf Hf Hf Hf O O O O O O O O O O O Hf O O O O O O O O O O O O O O Hf Hf Hf O O O O O Hf Hf Hf O O O O O Hf Hf Hf Hf Hf Hf O Hf O Hf Hf O O O O O Hf Hf O O Hf O O O O O O Po O O O Ba Ba Po Ba Ba O O Po O Po O O O", "tags": "01101001111001001110010101100011110000111111101110000111000000000011100122111121112121122122212112121221121221212121121212212222112211112122211211111111111111111111", "positions_angstrom": [[1.5, 6.109, 8.819], [8.254, 1.523, 12.309], [8.636, 9.403, 11.662], [9.453, 1.032, 5.492], [10.439, 7.754, 12.569], [4.208, 8.184, 6.498], [9.647, 2.476, 6.287], [6.627, 6.252, 12.104], [10.207, 8.836, 11.411], [4.035, 9.442, 10.97], [8.096, 4.753, 9.716], [3.072, 6.487, 8.686], [7.533, 4.379, 8.189], [7.888, 6.901, 12.859], [8.498, 3.562, 5.874], [2.8, 2.696, 7.812], [2.232, 1.449, 10.113], [7.841, 10.605, 16.551], [2.906, 7.646, 12.53], [9.347, 2.106, 7.851], [7.524, 4.675, 6.602], [9.17, 2.873, 11.877], [7.769, 8.031, 7.931], [2.22, 1.122, 12.78], [6.704, 9.218, 7.961], [0.026, 6.71, 9.124], [6.345, 0.43, 10.948], [3.265, 4.152, 5.727], [8.193, 6.123, 6.218], [9.105, 8.671, 5.691], [1.314, 1.138, 11.437], [0.151, 2.253, 11.481], [8.95, 0.65, 9.979], [2.603, 2.23, 14.092], [9.963, 10.041, 6.004], [0.976, 9.902, 5.484], [5.645, 8.907, 6.776], [2.952, 1.328, 8.676], [1.201, 2.968, 14.855], [2.194, 7.17, 15.216], [4.022, 7.809, 11.385], [7.877, 1.768, 16.915], [7.983, 0.342, 11.242], [5.101, 2.414, 15.976], [9.516, 5.55, 9.606], [2.338, 2.895, 6.255], [9.281, 3.952, 12.988], [3.629, 6.788, 10.171], [5.534, 7.455, 11.818], [3.351, 7.867, 7.851], [0.69, 3.065, 6.123], [9.98, 10.101, 7.626], [4.397, 5.188, 6.366], [5.128, 10.218, 10.064], [5.888, 9.03, 9.315], [5.983, 5.113, 13.026], [5.934, 4.643, 6.162], [2.359, 10.478, 6.1], [3.961, 5.355, 7.934], [3.424, 9.337, 5.678], [2.252, 0.192, 7.732], [2.692, 1.472, 5.505], [4.458, 0.77, 8.94], [8.807, 7.499, 6.824], [10.143, 7.243, 7.688], [4.354, 6.725, 5.751], [-0.026, 8.023, 10.045], [8.378, 3.362, 10.499], [2.809, 3.5, 13.038], [9.003, 0.622, 8.408], [7.481, 0.161, 7.978], [9.058, 1.487, 18.259], [3.901, 5.473, 23.802], [5.051, 3.722, 24.227], [7.963, 9.081, 20.159], [5.265, 3.678, 18.844], [-0.004, 7.316, 19.013], [2.961, 7.366, 17.139], [10.301, 3.732, 24.231], [1.402, 10.707, 20.562], [9.393, 8.964, 18.599], [4.677, 2.207, 19.968], [2.609, 3.73, 24.178], [9.24, 10.762, 20.439], [5.371, 5.474, 22.413], [1.72, 6.116, 18.199], [9.2, 7.209, 20.494], [5.37, 8.975, 22.411], [10.297, 10.731, 24.226], [7.95, 1.964, 20.059], [7.856, 10.729, 24.177], [7.898, 8.979, 22.219], [5.372, 1.977, 22.408], [4.841, 6.865, 16.944], [2.606, 10.727, 24.174], [6.732, 3.724, 20.534], [4.984, 3.838, 16.728], [2.65, 1.982, 22.219], [1.56, 3.758, 20.612], [2.648, 8.981, 22.214], [7.135, 7.982, 15.528], [5.048, 10.726, 24.224], [5.046, 7.224, 24.226], [6.752, 10.683, 20.537], [2.684, 10.89, 17.222], [1.236, 10.732, 22.701], [2.767, 2.06, 20.043], [7.899, 5.478, 22.222], [10.297, 7.228, 24.227], [3.351, 9.2, 16.32], [7.854, 7.232, 24.177], [9.219, 3.586, 20.005], [6.49, 3.726, 22.701], [-0.023, 10.688, 18.868], [1.24, 3.732, 22.703], [4.287, 2.313, 14.542], [1.498, 8.968, 18.385], [7.901, 1.981, 22.22], [6.692, 2.18, 15.658], [7.858, 3.729, 24.178], [2.617, 5.367, 20.0], [3.899, 8.975, 23.8], [9.149, 8.979, 23.805], [8.23, 5.289, 20.049], [6.486, 7.226, 22.702], [9.152, 5.478, 23.806], [2.605, 7.231, 24.17], [3.904, 1.975, 23.802], [1.487, 7.223, 20.533], [5.61, 6.901, 18.91], [6.487, 10.727, 22.701], [0.12, 8.981, 22.415], [3.115, 3.749, 18.748], [6.806, 5.344, 18.478], [4.591, 5.405, 19.853], [3.761, 7.74, 19.126], [9.153, 1.981, 23.806], [2.674, 9.11, 20.103], [0.122, 1.984, 22.415], [2.65, 5.476, 22.217], [1.234, 7.23, 22.698], [6.925, 2.396, 18.167], [2.317, 1.018, 15.124], [0.12, 5.48, 22.413], [6.662, 8.674, 18.38], [7.027, 5.619, 10.592], [6.65, 7.337, 20.564], [2.473, 8.947, 14.231], [9.455, 5.785, 18.404], [0.685, 10.133, 11.358], [9.597, 6.43, 15.114], [5.068, 3.105, 12.099], [7.037, 5.259, 15.565], [9.011, 8.016, 14.19], [0.978, 5.283, 13.414], [0.323, 3.796, 17.719], [1.538, 1.614, 18.43], [3.526, 10.565, 19.095], [6.232, 9.4, 16.563], [9.132, 2.467, 16.024], [0.064, 1.197, 15.045], [0.471, 10.716, 16.734], [4.48, 1.232, 16.898], [0.556, 9.42, 14.422]]}, "run_times": ["melt and quench of 2 cells with the learned potential PET-MAD, 64 runs (164 atoms): 2,503 to 6,316 s each on 4 vCPUs (AMD EPYC, Intel Xeon).", "r²SCAN relaxation, 127 runs (164 atoms): 469 to 2,619 s each on 16 vCPUs (AMD EPYC, Intel Xeon).", "HSE06 single point, 4 runs (164 atoms): 750 to 1,124 s each on 16 vCPUs (AMD EPYC, Intel Xeon)."]}